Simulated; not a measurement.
{"property": "adsorption energy", "adsorbate": "Ta(NtBu)(NMe2)3", "adsorbate_name": "(tert-butylimido)tris(dimethylamido)tantalum", "adsorbate_formula": "C10H27N4Ta", "surface": "α-cristobalite SiO₂(101) with 4.9 single silanols per nm²", "series": ["Adsorption of compounds of Ta on α-cristobalite SiO₂(101) with 4.9 single silanols per nm², changing the ligands", "Adsorption of Ta(NtBu)(NMe2)3 on the metals, nitrides and oxides that meet in selective deposition, changing the surface"], "definition": "The energy of the slab with one adsorbate, less those of the relaxed clean slab and the free adsorbate, so that a negative one means binding. It has no zero-point, thermal or spin–orbit term.", "method": "Plane-wave PAW DFT, with a dipole correction and Gaussian smearing of 0.01 eV, extrapolated to none. r²SCAN+rVV10 relaxed the slabs at a cutoff of 570 eV with the Γ point. rev-vdW-DF2, RPBE-D3, HSE06-D3 and ωB97M-V are self-consistent single points on those structures, at 510 eV (570 for ωB97M-V). D3 is the dftd3 library's, with zero damping for RPBE and Becke–Johnson damping for HSE06. The free adsorbate is in a box, at Γ, relaxed from a conformer that the learned potential OrbMol chose. The DFT code's cutoffs are the middle of a smooth edge, and its single points have its search for lower electronic states. The slab's runs have no spin, and that with the adsorbate was tested for a magnetic state.", "slab": "The slab was cut from the bulk crystal, with two sheets of tetrahedra. Its lowest layers are held at the bulk's places, and their cut bonds are capped with H. Its top was annealed with the learned potential PET-MAD-S 1.6, and r²SCAN+rVV10 then chose among several forms. Its cell has 64 O, 32 Si and 16 H, and one adsorbate on one side, which is 0.61 per nm².", "search": "The learned potential PET-MAD with D3 and another learned potential proposed poses from 240 starts and 48 further moves. DFT took a few steps in 13 trials, and went on to relax 5. The search was for the whole molecule, and didn't look for its reactions, whose products may lie much lower. Starts were put in contact, so a barrier may lie between the gas and a structure here.", "known_errors": "Against 14 measured energies of small molecules on hydroxylated silica, r²SCAN+rVV10 failed our check. It missed them by 0.51 eV on average (95% of their mean), mostly binding too strongly, and changes between like cases by 0.30 eV (326%). The other methods' errors in the energies were 83% in rev-vdW-DF2, 78% in RPBE-D3, 101% in HSE06-D3 and 93% in ωB97M-V. All but one of those cases set a powder against the best site of a small patch of glass, which has deep hollows and strained Si. They leave out additions across a Si–O bond, by a rule made after the first results. On quartz, the one crystal, r²SCAN+rVV10's error was 5%. None of those adsorbates had Ta. In 76 adsorptions of molecules on silicon and, less often, its oxide and nitride, mostly weak ones, the mean differences from our values corrected to CCSD(T) were 8% (0.05 eV) for r²SCAN+rVV10, 10% for rev-vdW-DF2, 12% for ωB97M-V, 15% for RPBE-D3 and 17% for HSE06-D3. In 70 random cases, two searches that were at least as thorough as this one differed by over 0.05 eV in five (by up to 1.2 eV, or about 50%), and in a sixth only one of them found a minimum with the molecule whole. So a lower structure is missed in a few per cent or more. In 25 cases, 1.3 to 2 times the area moved the energy by 0.02 eV on average (1%), and 0.19 at most. In 27 cases on nine crystalline faces, a slab half as thick again moved it by 0.01 eV on average (1%) and 0.08 at most, but on rutile TiO₂(110) the thickness moved it by up to 0.3 eV (12%).", "adsorption_energy_eV": {"r²SCAN+rVV10": -1.18, "rev-vdW-DF2": -1.05, "RPBE-D3": -1.11, "HSE06-D3": -1.22, "ωB97M-V": -1.15}, "agreement": "The 5 functionals agree on the sign. They span 0.17 eV, or 14% of r²SCAN+rVV10's value.", "lower_product_from_another_start": {"about": "So in r²SCAN+rVV10 the whole adsorbate is at best metastable. The barrier to this wasn't calculated and may be high, and other products may lie lower.", "binding": "It has become C10H29N4Ta (with H2 from the slab, bonded to the surface's O). Within the slab 2 O–H bonds opened.", "energy_from_the_same_zero_eV": {"r²SCAN+rVV10": -2.77, "rev-vdW-DF2": -2.58, "RPBE-D3": -2.61, "HSE06-D3": -2.76, "ωB97M-V": -2.87}}, "log10_of_the_desorption_rate_per_s": {"about": "Only an estimate, which takes the binding energy for the barrier. Its prefactor of 1e16 per second is assumed, and could be off by two or three powers of ten. Each 0.1 eV of error in the energy is about another, and r²SCAN+rVV10 mostly binds too strongly, so the true rate is probably higher, and may lie outside the range. A reaction may come first.", "150 °C": {"r²SCAN+rVV10": 2, "range_over_the_functionals": [1, 3]}, "300 °C": {"r²SCAN+rVV10": 6, "range_over_the_functionals": [5, 7]}}, "in_r²SCAN+rVV10": {"geometry": {"about": "A bond here is a distance within 0.4 Å of the sum of two covalent radii, or 0.3 Å with H, and a partial one within about 0.7 Å.", "binding": "Its Ta is near enough to the surface's H for a long or partial bond. It accepts 1 hydrogen bond.", "bonds_to_the_surface": {"adsorbate Ta (which had bonds to 4 N) to surface H (which had bonds to 1 O)": {"ang": [2.63], "bond_index_ICOBI": [0.02]}}, "hydrogen_bonds_ang": [{"surface O–H···N": 1.66}], "height_of_its_lowest_C_over_the_outermost_O_ang": 1.22, "its_most_changed_bonds_free_and_adsorbed_ang": {"Ta–N": [[1.784, 1.815], [1.996, 1.974], [2.004, 1.987], [1.981, 1.986]], "C–N": [[1.434, 1.453], [1.448, 1.455], [1.452, 1.458], [1.449, 1.455]]}, "largest_move_in_the_slab_but_for_H_ang": {"O": 0.34}, "shortest_distance_to_its_periodic_images_ang": 4.69}, "parts_of_the_energy_eV": {"straining_the_slab": 0.27, "straining_the_adsorbate": 0.1, "between_its_periodic_images_without_the_slab": -0.01, "joining_the_two_in_those_shapes": -1.54}, "rVV10's_term_within_the_whole_eV": -0.58, "bader_charges_e": {"net_on_the_adsorbate's_atoms": 0.11, "at_its_closest_bonds_before_and_after": {"adsorbate Ta (which had bonds to 4 N)": [2.5, 2.51], "surface H (which had bonds to 1 O)": [0.62, 0.63]}}, "dipole_of_the_free_adsorbate_debye": 1.68, "shift_of_the_vacuum_level_on_adsorption_eV": -0.72, "other_relaxed_structures": [{"binding": "No atom of it is within bonding distance of the surface. It accepts 2 hydrogen bonds.", "energy_from_the_same_zero_eV": -1.16}], "structure": {"about": "In Å, from the slab's nearest atom, with z along the outward normal.", "cell_ang": [[12.857, 0.0, 0.0], [-2.052, 12.692, 0.0], [0.0, 0.0, 32.0]], "adsorbate": ["Ta -0.97 1.05 2.21", "C 1.83 -1.72 1.76", "C 1.90 -0.19 1.68", "C 2.51 0.37 2.97", "C 2.77 0.23 0.49", "N 0.55 0.33 1.53", "H 1.24 -2.02 2.63", "H 2.83 -2.15 1.85", "H 1.36 -2.12 0.87", "H 3.52 -0.01 3.12", "H 1.90 0.09 3.83", "H 2.55 1.46 2.93", "H 2.80 1.32 0.40", "H 3.79 -0.14 0.61", "H 2.37 -0.17 -0.44", "C -1.26 0.36 5.17", "N -0.86 1.33 4.17", "C -0.15 2.46 4.75", "H -1.91 0.82 5.93", "H -1.80 -0.47 4.72", "H -0.38 -0.05 5.70", "H 0.13 3.18 3.98", "H 0.77 2.13 5.26", "H -0.77 2.97 5.50", "C -2.24 3.70 1.89", "N -1.17 2.84 1.40", "C -0.37 3.51 0.38", "H -2.79 3.21 2.70", "H -2.95 3.96 1.09", "H -1.83 4.63 2.29", "H 0.45 2.87 0.07", "H -0.98 3.75 -0.50", "H 0.04 4.45 0.76", "C -2.32 -1.67 1.58", "N -2.43 -0.25 1.91", "C -3.81 0.15 2.13", "H -1.29 -1.93 1.36", "H -2.67 -2.29 2.42", "H -2.95 -1.92 0.71", "H -3.88 1.22 2.36", "H -4.43 -0.05 1.25", "H -4.25 -0.40 2.98"], "nearest_atoms_of_the_slab": ["H 0.00 0.00 0.00", "H -2.78 -0.29 -0.85", "O -4.19 3.02 -0.86", "H -0.24 -2.55 -1.05", "H 2.76 -3.72 -0.58", "O -2.62 4.79 -2.18", "O -3.68 -0.26 -1.20", "O 2.26 -1.70 -2.61", "O 1.12 1.62 -2.18", "O -0.37 -0.27 -0.92", "H -3.87 2.12 -0.77", "O -0.10 4.98 -2.89", "O -0.07 -3.50 -1.16", "O 1.58 5.98 -1.12", "O 3.52 -3.16 -0.76", "O -1.46 1.44 -2.61", "Si -0.12 0.58 -2.26", "Si 3.62 -2.51 -2.23", "Si -1.57 5.60 -3.11", "O 4.87 -1.48 -2.18", "H 2.47 6.20 -0.81", "O 3.65 1.81 -2.87", "Si -3.87 3.77 -2.28", "O 5.41 2.91 -1.19", "O -3.10 -2.38 -2.72", "O 2.27 3.98 -2.75", "Si 1.44 5.36 -2.61", "Si -3.91 -0.99 -2.65"]}}, "orbital_levels_from_the_vacuum_eV": {"about": "A thin slab's edges differ from a thick crystal's, and may be those of either face. An empty level within 1.2 eV of the vacuum is left out.", "r²SCAN+rVV10": {"clean_slab_over_the_whole_zone": {"highest_filled": -8.31, "lowest_empty": -1.59}, "free_adsorbate": {"highest_filled": -4.82}, "with_the_adsorbate_on_the_mesh": {"highest_filled": -5.14, "shares_of_those_on_the_adsorbate": [0.99]}}, "HSE06": {"clean_slab_over_the_whole_zone": {"highest_filled": -9.17, "lowest_empty": -1.4}, "free_adsorbate": {"highest_filled": -5.45}, "with_the_adsorbate_on_the_mesh": {"highest_filled": -5.76, "shares_of_those_on_the_adsorbate": [0.99]}}}, "runs_below": "They are those on the slab with its adsorbate, and any that ran out of memory. The references' had like inputs, and are left out with their warnings. The first steps were stopped after six on purpose, which the DFT code can call a failure.", "run_times": ["relaxations with a learned potential, and not DFT (154 atoms): 60 s on one shared H100.", "search for poses with the learned potential PET-MAD-S 1.6.0 and D3 (154 atoms): 2,308 s on 16 vCPUs (AMD EPYC).", "r²SCAN+rVV10 first steps from several poses in the DFT code, 4 runs (154 atoms): 345 to 758 s each on 8 vCPUs (AMD EPYC).", "r²SCAN+rVV10 relaxation, 5 runs (154 atoms): 251 to 498 s each on 8 vCPUs (AMD EPYC).", "run in the DFT code that needed more memory, 3 runs: 206 to 241 s each on 8 vCPUs (AMD EPYC).", "r²SCAN+rVV10 single point, 3 runs (154 atoms): 128 to 236 s each on 16 vCPUs (AMD EPYC).", "rev-vdW-DF2 and RPBE single points, 2 runs (154 atoms): 70 to 148 s each on 8 vCPUs (AMD EPYC).", "HSE06 single point, 2 runs (154 atoms): 22 to 24 s each on one H200.", "ωB97M-V single point, 2 runs (154 atoms): 25 to 44 s each on one H200."]}